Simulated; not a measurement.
{"material": "bilayer CoTe", "family": "van der Waals bilayers", "design": {"layer": "CoTe"}, "joint": "bilayer CoTe", "method": "Two layers in vacuum, at 0 K, with their atoms and lattice relaxed in r²SCAN+rVV10 (PAW, 500 eV, and 700 eV for the lattice). They are also pressed up to 1.2 Å closer and relaxed again, and the lower minimum is kept. Stiffnesses are those between the layers' centres of mass, with each plane of atoms free to move as a whole, and that for shear is the mean of two directions. The parted layers keep the joint's lattice. Where a crystal has two unlike gaps that alternate, only one is calculated. Band gaps are found on a k-mesh, where any spin–orbit shift is r²SCAN's, and any shift to HSE06 is interpolated from a mesh that may be coarser. Energies and forces have no spin–orbit coupling or dipole correction. No other stacking, magnetic order or charge-density wave is sought.", "check_against_measurements": {"summary": "Against the shear modes of few-layer graphene, hBN and 18 stacks of chalcogenides, measured by Raman scattering or pump and probe, the mean shear stiffness was 38% off in a change between two of them, and it met the check's bar only without Bi₂Te₃ (Zhao et al., 2014), which had been set aside beforehand. It was too low in every case, and by 26 to 62% in the tellurides, among them MnBi₂Te₄ (Bartram et al., 2022), the only magnet or ternary, and one crystal's softer direction was threefold off (Froehlicher et al., 2017). Against breathing modes the normal stiffness was too low in 17 of 20 crystals, and most of its error is from Bi₂Te₃ and MnBi₂Te₄, whose measurements others contradict. The gap was 0.15 Å wider on average than 26 bulk crystals' (Crystallography Open Database), or 0.08 Å without the four whose outermost atoms are pnictogens. The work of separation missed its bar, and at 0.19 J/m² off in a change did no better than predicting none.", "properties": {"shear stiffness": {"bar": "met", "least_change_taken_as_resolved": "40%"}, "normal stiffness": {"bar": "missed, with an error in a change of 76% on all 20 crystals, against a bar of 28%, and 104% for predicting no change", "least_change_taken_as_resolved": "80%"}, "gap between the layers": {"bar": "missed, with an error in a change of 0.33 Å, against a bar of 0.15, and 0.64 for predicting no change", "least_change_taken_as_resolved": "0.35 Å"}}, "failed": {"work of separation": "an error in a change of 0.19 J/m², against a bar of 0.10 and 0.19 for predicting no change"}}, "start": "The layers began as they lie in a library's structure of the crystal, which a learned potential had relaxed. The library doesn't list that structure as measured. Their gap began at 3.00 Å. Once relaxed, they were pressed 1.2 Å closer and relaxed again, which led to the same energy, within 0.002 J/m².", "spins": "The spins began parallel. The cell's moment is 7.92 μB.", "k_mesh": [15, 15], "values": {"normal_stiffness_GPa_per_nm": 42.9, "breathing_mode_per_cm": 22.9, "breathing_mode_share_of_rigid_motion": 1.0, "shear_stiffness_GPa_per_nm": 29.1, "shear_modes_per_cm": [18.9, 18.9], "gap_between_outermost_nuclei_angstrom": 3.099, "nearest_atoms": "Te–Te", "nearest_distance_angstrom": 4.04, "work_of_separation_J_per_m2": 0.346, "rigid_pull_angstrom_and_J_per_m2": [[-0.3605, 0.0372], [-0.1805, 0.0085], [-0.0005, 0.0], [0.1795, 0.0066], [0.3595, 0.0229], [0.5395, 0.045], [0.7195, 0.0702], [0.8995, 0.0963], [1.0795, 0.1219]], "one_layer_as_it_lies_in_the_joint": {"method": "r²SCAN+rVV10 without spin–orbit coupling", "band_gap_eV": 0}, "bilayer": {"method": "r²SCAN+rVV10 without spin–orbit coupling", "band_gap_eV": 0}}, "structure_before_relaxing": {"lattice_angstrom": [[3.7367, 0.0, 0.0], [0.0, 3.7367, 0.0], [0.0, 0.0, 25.92]], "symbols": ["Co", "Te", "Co", "Te", "Co", "Te", "Co", "Te"], "positions_angstrom": [[0.0, 0.0, 9.828], [1.868, 0.0, 8.195], [1.868, 1.868, 9.828], [0.0, 1.868, 11.46], [0.0, 0.0, 16.092], [1.868, 0.0, 14.46], [1.868, 1.868, 16.092], [0.0, 1.868, 17.725]], "layer": [0, 0, 0, 0, 1, 1, 1, 1]}, "structure": {"lattice_angstrom": [[3.6679, 0.0, 0.0], [0.0, 3.6679, 0.0], [0.0, 0.0, 25.92]], "symbols": ["Co", "Te", "Co", "Te", "Co", "Te", "Co", "Te"], "positions_angstrom": [[0.0, 0.0, 9.625], [1.834, 0.0, 7.834], [1.834, 1.834, 9.625], [0.0, 1.834, 11.411], [0.0, 0.0, 16.296], [1.834, 0.0, 14.51], [1.834, 1.834, 16.296], [0.0, 1.834, 18.086]], "layer": [0, 0, 0, 0, 1, 1, 1, 1]}, "run_times": ["r²SCAN+rVV10 relaxation of the lattice in the DFT code, 2 runs (8 atoms): 149 to 208 s each on 16 vCPUs (AMD EPYC, Intel Xeon).", "r²SCAN+rVV10 relaxation, 3 runs (4 to 8 atoms): 21 to 60 s each on 16 vCPUs (AMD EPYC, Intel Xeon).", "r²SCAN+rVV10 single points, 17 runs (8 atoms): 13 to 124 s each on 16 vCPUs (AMD EPYC, Intel Xeon).", "r²SCAN+rVV10 band edges, 2 runs (4 to 8 atoms): 13 to 28 s each on 16 vCPUs (AMD EPYC)."]}